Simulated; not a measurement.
{"formula": "BaCaF2", "space_group": "R-3m", "property": "band gap", "method": {"name": "HSE06, without phonons or spin–orbit coupling", "program": "dft", "known_error": "In our tests HSE06 closed several narrow gaps, of up to 0.3 eV, and an optical one of 0.75 eV. A zero can also be false where the real crystal has a lower symmetry."}, "notes": ["The calculation keeps the crystal's symmetry, so it could miss a gap that needs orbitals or charges to order, or atoms to pair."], "caution": "The crystal's structure or ground state is in some doubt; see the notes after the results.", "values": {"band_gap_eV": 0.0}, "structure": {"cell": {"a": 4.392, "c": 18.904}, "sites": [["Ba", "3a", 0, 0, 0], ["Ca", "3b", 0, 0, 0.5], ["F", "6c", 0, 0, 0.3811]], "relaxed_in": "r²SCAN", "starting_structure": "a calculated one from the Alexandria database"}, "ground_state": {"method": "r²SCAN", "program": "dft", "energy_above_hull_meV_per_atom": 65, "band_gap_eV": 0.0, "magnetic_order": "none"}, "notes_on_the_results": {"notes": ["The valence and conduction bands overlap, by at least 0.16 eV.", "The remaining notes are on the crystal's structure and ground state.", "The ground state's bands, in r²SCAN, touch or overlap only slightly, and that functional can close a real gap."]}, "run_times": {"this_property": ["HSE06 single point with band energies (4 atoms, 196 k-points, bands at 9 k-points): 16 s on 16 vCPUs (AMD EPYC)."]}}